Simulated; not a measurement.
{"formula": "Ba2Zr2O5", "space_group": "P4/mmm", "property": "Bader charges", "method": {"name": "r²SCAN, with Bader's analysis of the density", "program": "our DFT code", "known_error": "In our tests on over 100 crystals, our DFT code's and VASP's mean charges of an element differed by 0.01 e in the median, and by about 0.3 e at most, in perchlorates, where our DFT code's match a calculation with all the electrons."}, "notes": ["Sites are numbered by element in the order of the structure's list, and are given only where an element's atoms differ by 0.05 e or more.", "A Bader charge is not an oxidation state: in a salt it's usually smaller, and in an alloy it also counts how the atoms share the space.", "Our own script averages the atoms' charges, and gives any maximum of the density on a bond between two like atoms of a non-metal or metalloid to those atoms.", "Electrons between the atoms, as in an electride, count as an atom's unless the density has a maximum there."], "caution": "The crystal's structure or ground state is in some doubt; see the notes after the results.", "structure": {"cell": {"a": 4.203, "c": 8.315}, "sites": [["Ba", "1a", 0, 0, 0], ["Ba", "1b", 0, 0, 0.5], ["Zr", "2h", 0.5, 0.5, 0.2527], ["O", "1c", 0.5, 0.5, 0], ["O", "4i", 0, 0.5, 0.2549]], "relaxed_in": "r²SCAN", "starting_structure": "a calculated one from the Alexandria database"}, "values": {"mean_charges_e": {"Ba": 1.42, "Zr": 2.1, "O": -1.41}, "charges_of_unlike_sites_e": {"Ba1": 1.58, "Ba2": 1.26}, "mean_basin_volumes_Å3": {"Ba": 23.7, "Zr": 14.8, "O": 14.0}}, "ground_state": {"method": "r²SCAN", "program": "our DFT code", "energy_above_hull_meV_per_atom": 95, "magnetic_order": "none"}, "notes_on_the_results": {"notes": ["The remaining notes are on the crystal's structure and ground state.", "The ground state's bands, in r²SCAN, touch or overlap only slightly, and that functional can close a real gap."]}, "run_times": {"this_property": ["Our DFT code, r²SCAN single point with Bader charges (9 atoms, 576 k-points): 10 s on 4 vCPUs (AMD EPYC)."]}}